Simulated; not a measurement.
{"series": "decomposition of an adsorbed fragment, as the crystal changes (reaction: SiHCl₂* → SiCl₂* + H*; face: (001)-2×1; cover of the other sites: none; site: neighbouring atoms of two dimers in one row; other atom's group: H)", "what_changes": "the crystal", "about": "These values are gathered from the members' own records, and the series may have further members that aren't given here. A pair of members is compared in the methods that have both. The methods disagree on it if two put it in opposite orders, each by more than any stated margin, and it's otherwise too close to tell if one is within that margin. Signs are counted likewise. A percentage is null where the mean size is within the margin. Agreement between methods doesn't show that they're right.", "quantities": [{"quantity": "the reaction energy, in eV", "methods_and_checks": ["Plane-wave PAW DFT on slabs in the DFT code, with no zero-point terms. A learned potential proposed the structures, r²SCAN+rVV10 converged them, and any other method is a single point on those. This sort of step missed our check against measurements. Against a barrier that we estimated from the measured lifetime of SiH₃ on Si(001) and an assumed prefactor, with zero-point terms added and the lowest of our mechanisms, r²SCAN+rVV10 was 0.34 eV too low (36% of its size). On the same structures the error was 0.34 eV (37%) in HSE06-D3(BJ), 0.53 eV (56%) in rev-vdW-DF2, 0.40 eV (43%) in RPBE. RPBE has no dispersion term, so can put a state that dispersion binds, as it does a large adsorbed molecule, far too high. The methods' agreement is therefore also counted without it."], "members": [{"member": "Ge, at neighbouring atoms of two dimers in one row (Ge–SiHCl₂ and Ge–H)", "r²SCAN+rVV10": -0.25, "HSE06-D3(BJ)": -0.18, "rev-vdW-DF2": -0.08, "RPBE": -0.08}, {"member": "Si, at neighbouring atoms of two dimers in one row (Si–SiHCl₂ and Si–H)", "note": "Its own record lists a doubt. Its path was built on a form of the surface that lies above the prepared one, by 0.18 eV in r²SCAN+rVV10. In RPBE another of its products lies lower.", "r²SCAN+rVV10": -0.88, "HSE06-D3(BJ)": -0.79, "rev-vdW-DF2": -0.73, "RPBE": -0.75}], "agreement": {"margin": 0.03, "all methods but RPBE": {"on_each_member's_sign": {"agree": 2, "disagree": 0}, "on_each_pair's_order": {"agree": 1, "disagree": 0}}, "all methods": {"on_each_member's_sign": {"agree": 2, "disagree": 0}, "on_each_pair's_order": {"agree": 1, "disagree": 0}}, "HSE06-D3(BJ) against r²SCAN+rVV10": {"on_each_member's_sign": {"agree": 2, "disagree": 0}, "on_each_pair's_order": {"agree": 1, "disagree": 0}, "mean_difference": 0.08, "mean_absolute_difference_as_percent_of_the_mean_size": 14.2, "mean_absolute_difference_in_changes_between_members_as_percent_of_their_mean_size": 3.2}, "rev-vdW-DF2 against r²SCAN+rVV10": {"on_each_member's_sign": {"agree": 2, "disagree": 0}, "on_each_pair's_order": {"agree": 1, "disagree": 0}, "mean_difference": 0.16, "mean_absolute_difference_as_percent_of_the_mean_size": 28.3, "mean_absolute_difference_in_changes_between_members_as_percent_of_their_mean_size": 3.2}, "RPBE against r²SCAN+rVV10": {"on_each_member's_sign": {"agree": 2, "disagree": 0}, "on_each_pair's_order": {"agree": 1, "disagree": 0}, "mean_difference": 0.15, "mean_absolute_difference_as_percent_of_the_mean_size": 26.5, "mean_absolute_difference_in_changes_between_members_as_percent_of_their_mean_size": 6.3}}}]}